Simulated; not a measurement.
{"series": "surface segregation, as its sublattice changes (dopant: Si; crystal: GaP; face: (001)-2×2; cover: H)", "what_changes": "its sublattice", "about": "These values are gathered from the members' own records, and the series may have further members that aren't given here. A pair of members is compared in the methods that have both. The methods disagree on it if two put it in opposite orders, each by more than any stated margin, and it's otherwise too close to tell if one is within that margin. Signs are counted likewise. A percentage is null where the mean size is within the margin. Agreement between methods doesn't show that they're right.", "quantities": [{"quantity": "the segregation energy from a deep layer to the lowest site in the outermost layer of the atoms that it replaces, with any cover left in place, in eV", "methods_and_checks": ["Plane-wave PAW DFT on slabs in the DFT code, with no zero-point terms. The structures were relaxed with r²SCAN+rVV10, and any other method is a single point on those. This sort of step missed our check against measurements. Against 6 measured segregation enthalpies on Si(001) and Ge(001), r²SCAN+rVV10 was off by 0.29 eV on average (53% of their mean size), and too low in 4. On the same structures the error was 0.30 eV (53%) in HSE06-D3(BJ), 0.26 eV (47%) in rev-vdW-DF2, 0.28 eV (51%) in RPBE. Of 9 differences over 0.3 eV between those cases, r²SCAN+rVV10 had the right sign in 8, and was off by 0.39 eV (72%) on average. The references are all one laboratory's, from growth that may not have reached equilibrium, and no compound was checked. RPBE has no dispersion term, so can put a state that dispersion binds, as it does a large adsorbed molecule, far too high. The methods' agreement is therefore also counted without it. "], "members": [{"member": "anion sites", "note": "The program warned of one of its states in HSE06-D3(BJ).", "r²SCAN+rVV10": -0.98, "HSE06-D3(BJ)": -1.07, "rev-vdW-DF2": -0.91, "RPBE": -0.97}, {"member": "cation sites", "note": "The program warned of one of its states in HSE06-D3(BJ).", "r²SCAN+rVV10": -0.31, "HSE06-D3(BJ)": -0.26, "rev-vdW-DF2": -0.35, "RPBE": -0.54}], "agreement": {"margin": 0.03, "all methods but RPBE": {"on_each_member's_sign": {"agree": 2, "disagree": 0}, "on_each_pair's_order": {"agree": 1, "disagree": 0}}, "all methods": {"on_each_member's_sign": {"agree": 2, "disagree": 0}, "on_each_pair's_order": {"agree": 1, "disagree": 0}}, "HSE06-D3(BJ) against r²SCAN+rVV10": {"on_each_member's_sign": {"agree": 2, "disagree": 0}, "on_each_pair's_order": {"agree": 1, "disagree": 0}, "mean_difference": -0.02, "mean_absolute_difference_as_percent_of_the_mean_size": 10.9, "mean_absolute_difference_in_changes_between_members_as_percent_of_their_mean_size": 20.9}, "rev-vdW-DF2 against r²SCAN+rVV10": {"on_each_member's_sign": {"agree": 2, "disagree": 0}, "on_each_pair's_order": {"agree": 1, "disagree": 0}, "mean_difference": 0.015, "mean_absolute_difference_as_percent_of_the_mean_size": 8.5, "mean_absolute_difference_in_changes_between_members_as_percent_of_their_mean_size": 16.4}, "RPBE against r²SCAN+rVV10": {"on_each_member's_sign": {"agree": 2, "disagree": 0}, "on_each_pair's_order": {"agree": 1, "disagree": 0}, "mean_difference": -0.11, "mean_absolute_difference_as_percent_of_the_mean_size": 18.6, "mean_absolute_difference_in_changes_between_members_as_percent_of_their_mean_size": 35.8}}}, {"quantity": "the segregation energy from a deep layer to the lowest site in the second outermost layer of the atoms that it replaces, with any cover left in place, in eV", "methods_and_checks": ["Plane-wave PAW DFT on slabs in the DFT code, with no zero-point terms. The structures were relaxed with r²SCAN+rVV10, and any other method is a single point on those. This sort of step missed our check against measurements. Against 6 measured segregation enthalpies on Si(001) and Ge(001), r²SCAN+rVV10 was off by 0.29 eV on average (53% of their mean size), and too low in 4. On the same structures the error was 0.30 eV (53%) in HSE06-D3(BJ), 0.26 eV (47%) in rev-vdW-DF2, 0.28 eV (51%) in RPBE. Of 9 differences over 0.3 eV between those cases, r²SCAN+rVV10 had the right sign in 8, and was off by 0.39 eV (72%) on average. The references are all one laboratory's, from growth that may not have reached equilibrium, and no compound was checked. RPBE has no dispersion term, so can put a state that dispersion binds, as it does a large adsorbed molecule, far too high. The methods' agreement is therefore also counted without it. "], "members": [{"member": "anion sites", "note": "The program warned of one of its states in HSE06-D3(BJ).", "r²SCAN+rVV10": -0.53, "HSE06-D3(BJ)": -0.57, "rev-vdW-DF2": -0.5, "RPBE": -0.52}, {"member": "cation sites", "note": "The program warned of one of its states in HSE06-D3(BJ).", "r²SCAN+rVV10": -0.37, "HSE06-D3(BJ)": -0.39, "rev-vdW-DF2": -0.36, "RPBE": -0.4}], "agreement": {"margin": 0.03, "all methods but RPBE": {"on_each_member's_sign": {"agree": 2, "disagree": 0}, "on_each_pair's_order": {"agree": 1, "disagree": 0}}, "all methods": {"on_each_member's_sign": {"agree": 2, "disagree": 0}, "on_each_pair's_order": {"agree": 1, "disagree": 0}}, "HSE06-D3(BJ) against r²SCAN+rVV10": {"on_each_member's_sign": {"agree": 2, "disagree": 0}, "on_each_pair's_order": {"agree": 1, "disagree": 0}, "mean_difference": -0.03, "mean_absolute_difference_as_percent_of_the_mean_size": 6.7, "mean_absolute_difference_in_changes_between_members_as_percent_of_their_mean_size": 12.5}, "rev-vdW-DF2 against r²SCAN+rVV10": {"on_each_member's_sign": {"agree": 2, "disagree": 0}, "on_each_pair's_order": {"agree": 1, "disagree": 0}, "mean_difference": 0.02, "mean_absolute_difference_as_percent_of_the_mean_size": 4.4, "mean_absolute_difference_in_changes_between_members_as_percent_of_their_mean_size": 12.5}, "RPBE against r²SCAN+rVV10": {"on_each_member's_sign": {"agree": 2, "disagree": 0}, "on_each_pair's_order": {"agree": 1, "disagree": 0}, "mean_difference": -0.01, "mean_absolute_difference_as_percent_of_the_mean_size": 4.4, "mean_absolute_difference_in_changes_between_members_as_percent_of_their_mean_size": 25.0}}}]}